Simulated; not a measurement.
{"formula": "Zn2Ge3O8", "space_group": "C2/m", "property": "vacancy", "of": {"defect": "Zn vacancy", "charge": 0}, "method": {"name": "r²SCAN supercell, relaxed in a fixed cell", "program": "dft", "known_error": "In 25 pure metals the vacancy's energy was 0.3 eV from the measured one on average and up to 1.1 eV off, and five vacancies other than O's in compounds with a gap were 0.2 to 1.1 eV too low; no alloy or metallic compound was checked, and of magnetic compounds only two oxides, whose O vacancies were 0.3 and 0.9 eV too high."}, "notes": ["It is in a supercell of 104 atoms that repeats every 11.4 Å.", "In the compound the chemical potential of Zn is at most its element's, and wherever it is lower, the vacancy costs less by as much.", "Only the neutral defect was calculated, though in a crystal with a gap a charged one may cost less.", "The remaining notes are on the crystal's structure and ground state.", "The gap in r²SCAN is typically 20 to 30% too narrow, by our tests."], "caution": "Some of these results are doubtful; see the notes after them.", "values": {"formation_energy_with_its_atom_put_in_its_element_eV": 6.7, "the_same_with_no_atom_moved_eV": 7.43, "element_as": "hcp Zn (space group P6_3/mmc)", "change_of_net_moment_muB": null}, "structure": {"cell": {"a": 9.794, "b": 5.693, "c": 4.926, "beta": 101.47}, "sites": [["Zn", "4i", 0.2929, 0, 0.9027], ["Ge", "2a", 0, 0, 0], ["Ge", "4h", 0, 0.2578, 0.5], ["O", "4i", 0.0993, 0, 0.3664], ["O", "4i", 0.3944, 0, 0.6006], ["O", "8j", 0.1137, 0.2261, 0.8645]], "relaxed_in": "r²SCAN", "starting_structure": "a calculated one from the Alexandria database"}, "ground_state": {"method": "r²SCAN", "program": "dft", "energy_above_hull_meV_per_atom": 34, "magnetic_order": "none"}, "notes_on_the_results": {"notes": ["Relaxing moves the nearest atoms: 5 O by up to 0.13 Å outwards.", "It has no moment. A state with 1.9 μB lies 0.10 eV lower in this cell. It was set aside, since it lies higher once each has its estimated correction for band filling. That estimate is rough for such a vacancy, so its moment is unsure. The crystal's gap in r²SCAN is 2.91 eV, and the vacancy leaves 2.0 holes in the valence band or near it. Electrons or holes crowd the band of so small a cell, and an estimate of that, 0.30 eV, has been taken off the energy. Even so, the vacancy's energy can lie 0.5 eV from a lone one's.", "Many real oxides, nitrides and halides trap a hole on one or two anions beside a cation's vacancy, and a functional without exact exchange tends to spread it. So such a vacancy's empty levels may lie much deeper in the gap, and nothing here shows that it is a shallow acceptor.", "A learned potential (PET-OMat) gave DFT its first guess, and found no other low minimum by pushing the atoms around this vacancy. Four further starting structures for DFT had a new bond between two of the vacancy's anions. Those gave no clearly lower form. Also relaxed: the same site from a starting structure with bonded anions, 0.93 eV higher (its largest move is O's 1.14 Å, its shortest new contact is O–O at 1.49 Å and its highest filled level lies about 0.5 eV above the valence band); the same site from a starting structure with bonded anions, 1.02 eV higher (its largest move is O's 1.28 Å, its shortest new contact is O–O at 1.47 Å and its highest filled level lies about 0.6 eV above the valence band); the same site from a starting structure with bonded anions, 1.32 eV higher (its largest move is O's 0.53 Å and its shortest new contact is O–O at 1.56 Å); the same site from a starting structure with bonded anions, 1.69 eV higher.", "The remaining notes are on the crystal's structure and ground state.", "Another structure of this formula, one from the Materials Project in space group P4_332, lies 28 meV per atom below the crystal."]}, "run_times": {"this_property": ["The learned potential PET-OMat, relaxations of a supercell with a vacancy (103 atoms, 1 defect position): 77 s on 16 vCPUs (AMD EPYC).", "r²SCAN relaxation in a fixed cell, 7 runs (9 k-points): from 41 s (104 atoms, 5 steps) to 2.9 min (103 atoms, spin-polarised, 11 steps) on 16 vCPUs (AMD EPYC), summing to 9.4 min.", "r²SCAN single point, 12 runs (103 atoms): from 26 s (9 k-points) to 68 s (9 k-points, spin-polarised) on 16 vCPUs (AMD EPYC), summing to 9.7 min.", "r²SCAN single point, 2 runs (13 atoms): 14 s (72 k-points) and 21 s (128 k-points) on 4 vCPUs (AMD EPYC).", "Together these used 5.5 vCPU-hours.", "Its runs, timed or not, include those on the perfect crystal, but not any shared ones behind its element's energy."]}}